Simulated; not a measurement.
{"formula": "CoFe2Se4", "space_group": "C2/m", "property": "dilute substitutional solute", "of": {"solute": "Mn"}, "method": {"name": "r²SCAN supercell, relaxed in a fixed cell and corrected for its strain", "program": "dft", "known_error": "In pure non-magnetic metals, plain r²SCAN missed 22 measured heats of solution by 0.13 eV on average and up to 0.5, 32 changes of volume by 0.6 Å³ and up to 3.8, with transition metals' the worst, and 18 bindings with a vacancy by 0.07 eV and up to 0.2, and all three heats at saturation were 0.3 to 0.7 eV too high; no compound was checked; no magnet was checked in this functional."}, "notes": ["One atom of Mn took the place of one of Fe or Co or Se in an antiferromagnetic supercell of 56 atoms that repeats every 10.5 Å, and the atoms were relaxed in the fixed cell. Each of four unlike sites was calculated.", "An element's sites are numbered in the order in which the structure lists them.", "The remaining notes are on the crystal's structure and ground state.", "Without a U, r²SCAN can turn an insulating sulfide or selenide with moments into a metal, as r²SCAN did GaV₄S₈ in our tests, though most such metals had no gap in HSE06 either.", "r²SCAN can give a metal moments that are too large, or that the real one lacks, and can choose the wrong order."], "caution": "The crystal's structure or ground state is in some doubt; see the notes after the results.", "values": {"replaces": "Fe", "heat_of_solution_from_its_element_eV": -1.46, "chemical_potential_of_the_replaced_atom_for_that_heat_from_its_element_eV": -0.56, "heat_of_solution_at_saturation_eV": 0.1, "change_of_volume_Å3_per_solute_atom": 2.9, "solute_moment_μB": 3.6}, "structure": {"cell": {"a": 14.817, "b": 3.375, "c": 7.089, "beta": 129.01}, "sites": [["Co", "2a", 0, 0, 0], ["Fe", "4i", 0.2281, 0, 0.3084], ["Se", "4i", 0.1222, 0, 0.4727], ["Se", "4i", 0.3797, 0, 0.0141]], "relaxed_in": "r²SCAN", "starting_structure": "a calculated one from the Materials Project"}, "ground_state": {"method": "r²SCAN", "program": "dft", "energy_above_hull_meV_per_atom": 99, "magnetic_order": "antiferromagnetic"}, "notes_on_the_results": {"notes": ["Its heat of solution on Fe is −1.46 eV, counted from antiferromagnetic δ-Mn (space group Im-3m, lower in r²SCAN than its usual form), so dissolving it gives off heat. By these energies the host lies above a mixture of other phases, and so can't grow in equilibrium. The conditions that those would set stand in for its growth, with a chemical potential, counted from the element at 0 K, of −0.56 eV for Fe. The heat would be −1.34 eV on Co, 0.92 eV on Se1 and 0.92 eV on Se2. At saturation the heat on Fe is 0.10 eV, with chemical potentials, counted from the elements at 0 K, of −1.56 eV for Mn and −0.56 eV for Fe, in equilibrium with solid Co₃Se₄ from the Materials Project, solid CoSe₂ from the Materials Project, solid Fe₄Se₅ from our own calculations and solid MnSe from the Materials Project. That heat depends on how stable solid Fe₄Se₅ really is, for which only a predicted structure was used. The higher the heat at saturation, the less dissolves. The host lies 99 meV per atom above its competing phases of other formulas, and is taken as level with them for the chemical potentials, which is a convention: setting them by the host and some of those phases could move a heat by many times that much.", "With the Mn on Fe, relaxing moves the nearest atoms: 5 Se by between 0.10 Å inwards and 0.11 Å outwards; 1 Co by 0.03 Å outwards. The Mn ends 0.21 Å off the site, and as nearest neighbours has 5 Se at 2.43 to 2.57 Å and 1 Co at 2.72 Å. By the cell's stress and the host's bulk modulus, each atom of Mn would swell the crystal by 2.9 Å³, or 15% of a mean atom's volume. The Mn has a moment of 3.56 μB. A real solute's may fluctuate or be screened, which this calculation can't show, and its size and heat depend on it. The cell has a net moment of 0.53 μB, along the solute's.", "On Co the Mn would change the volume by +6.3 Å³, has a moment of 3.85 μB, and has 6 Se at 2.55 to 2.67 Å and 2 Fe at 2.74 Å. On Se1 it would change the volume by −2.6 Å³, ends 0.80 Å off the site, has a moment of 4.16 μB, and has 1 Co at 2.57 Å, 3 Se at 2.67 to 2.87 Å and 2 Fe at 2.74 to 2.89 Å. On Se2 it would change the volume by +8.2 Å³, has a moment of 4.17 μB, and has 2 Co at 2.50 to 2.56 Å, 2 Se at 2.68 to 2.85 Å and 2 Fe at 2.88 Å.", "No site between the atoms was calculated. Each cell was relaxed again after the Mn had been pushed 0.3 Å off its place, so that no symmetry could hold it. That gained no more than 0.02 eV. A lower form may still have been missed. Zero-point motion and the entropy of vibrations are left out.", "The remaining notes are on the crystal's structure and ground state.", "The crystal's relaxation moved far from the starting structure.", "Another structure of this formula, one from the Materials Project in space group Cm, lies 8 meV per atom below the crystal.", "In its magnetic order, a distortion strains the crystal by up to 0.3% and shifts atoms by up to 0.03 Å, which is averaged out in the structure that is given."]}, "run_times": {"this_property": ["Choice of a supercell: 2 s on 16 vCPUs (AMD EPYC).", "r²SCAN single point, 15 runs (spin-polarised): from 52 s (56 atoms, 18 k-points) to 26 min (56 atoms, 150 k-points) on 16 vCPUs, summing to 84 min.", "r²SCAN relaxation in a fixed cell, 12 runs (56 atoms, 18 k-points, spin-polarised): from 61 s (5 steps) to 18 min (10 steps) on 16 vCPUs, summing to 65 min.", "Together these used 40 vCPU-hours.", "Its runs, timed or not, include those on the perfect crystal, but not any shared ones behind its elements' energies and its competing phases."]}}